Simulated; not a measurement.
{"formula": "ScFeP", "space_group": "Pnma", "property": "relaxed structure and formation energy", "method": {"name": "r²SCAN", "program": "dft", "known_error": "On magnetic metals in our tests, it missed measured formation enthalpies by 0.08 eV per atom and volumes by 2% on average. Its competing phases and elements may have used any of our builds. Put on one zero, their energies agreed within 0.13 meV per atom in nine of ten, but about one magnetic run in fifty ended in another state."}, "notes": ["A learned potential took the relaxation's first steps, and DFT finished it. No distortion of lower symmetry was looked for, except any that an order of spins or orbitals brings, so the crystal may be unstable against one.", "The hull is built from a list of measured and predicted phases of these elements, in the same method. Most of those were relaxed by a learned potential and then loosely by DFT, which in a few left the potential's cell as it was.", "In our tests the cohesive energies of 22 transition metals missed by 0.4 eV per atom on average, and a compound carries its elements' errors in proportion.", "The states at the Fermi level are averaged over about 0.1 eV.", "r²SCAN puts the magnetic metals Cr, Fe and Co too low in energy beside many of their compounds, so one that has been made can seem unstable, most of all where that element is among its competing phases. In our tests, the formation energies of CoSb, Co₂P, Zr₂Co, HfCo₂, FeGe, FeSi and Cr₃Si lay about 0.1 to 0.2 eV per atom above measured ones, but those of Pt's alloys with Cr or Fe (CrPt₃, FePt, FePt₃ and Fe₃Pt) lay about as far below.", "r²SCAN can give a metal moments that are too large, or that the real one lacks, and can choose the wrong order."], "structure": {"cell": {"a": 6.399, "b": 3.631, "c": 7.463}, "sites": [["Sc", "4c", 0.0409, 0.25, 0.1726], ["Fe", "4c", 0.1266, 0.25, 0.5536], ["P", "4c", 0.2576, 0.25, 0.8665]], "relaxed_in": "r²SCAN", "before_relaxation": {"source": "a calculated one from the Open Quantum Materials Database", "space_group": "Pnma", "cell": {"a": 6.225, "b": 3.809, "c": 6.906}, "sites": [["Sc", "4c", 0.0076, 0.25, 0.1879], ["Fe", "4c", 0.1513, 0.25, 0.5615], ["P", "4c", 0.2893, 0.25, 0.8859]]}}, "values": {"formation_energy_eV_per_atom": -1.066, "energy_above_hull_meV_per_atom": 62, "cohesive_energy_eV_per_atom": 5.09, "band_gap_eV": 0.0, "states_at_fermi_level_per_eV_per_atom": 0.19, "unenhanced_sommerfeld_coefficient_mJ_per_K2_per_mol_of_atoms": 0.46, "density_g_per_cm3": 5.05, "volume_Å3_per_atom": 14.45, "magnetic_order": "ferromagnetic", "kind_of_order_is_decided_in_this_method": true, "net_moment_μB_per_formula_unit": 2.01, "dimensions_of_bonding": 3, "is_polar": false, "nearest_neighbours_Å": {"Fe–P": 2.41, "Sc–P": 2.65}, "neighbours": {"Sc": "5 P (2 at 2.65, 2 at 2.66 and 1 at 2.67 Å), 6 Fe at 2.90 to 3.14 Å and 4 Sc (2 at 3.20 and 2 at 3.40 Å)", "Fe": "4 P (2 at 2.41, 1 at 2.44 and 1 at 2.48 Å), 2 Fe at 2.56 Å and 6 Sc at 2.90 to 3.14 Å [FeP₄ tetrahedron, angles 96 to 116°]", "P": "4 Fe (2 at 2.41, 1 at 2.44 and 1 at 2.48 Å) and 5 Sc (2 at 2.65, 2 at 2.66 and 1 at 2.67 Å)"}, "lowest_mixture_of_other_formulas": [{"formula": "ScP", "space_group": "Fm-3m", "share_of_atoms": 0.667, "formation_energy_eV_per_atom": -1.693, "structure_is_from": "the Materials Project"}, {"formula": "Fe", "share_of_atoms": 0.333}], "energy_above_that_mixture_meV_per_atom": 62}, "notes_on_the_results": {"notes": ["Through its 5 P, Sc shares edges with 6 Sc and 6 Fe, and corners with 8 Sc (Sc–P–Sc 136 to 139°) and 8 Fe. Through its 4 P, Fe shares edges with 6 Sc and 2 Fe, and corners with 8 Sc and 8 Fe (Fe–P–Fe 98 to 131°).", "The formation energy is relative to hcp Sc (ferromagnetic in r²SCAN, unlike the real metal; the moments lower that metal by about 40 meV per Sc atom), ferromagnetic bcc Fe and black P (measured enthalpies usually start from red P or else from white P, which lies higher).", "Another structure of this formula, one built by analogy with a form of ScRuP, in space group P-62m, lies 44 meV per atom above the crystal.", "The relaxed crystal is itself among the listed phases, one built by analogy with a form of ScNiP.", "It has no gap, as the valence and conduction bands overlap, by at least 0.29 eV."]}, "run_times": {"relaxation_and_ground_state": ["The learned potential PET-OMat, first guess at the structure, which DFT may not use (12 atoms): 10 s on 4 vCPUs (Intel Xeon).", "r²SCAN single point, 2 runs (12 atoms): 10 s (270 k-points, light settings) and 15 s (60 k-points, spin-polarised) on 4 vCPUs (Intel Xeon).", "r²SCAN single point, 25 runs (spin-polarised): from 5 s (12 atoms, 270 k-points, light settings) to 80 s (24 atoms, 160 k-points, light settings) on 16 vCPUs, summing to 8.5 min.", "r²SCAN relaxation, 5 runs (spin-polarised): from 15 s (12 atoms, 224 k-points, 2 steps) to 54 s (24 atoms, 120 k-points, 6 steps) on 16 vCPUs (Intel Xeon), summing to 2.6 min.", "r²SCAN single point with band energies, 4 runs (12 atoms, 500 k-points, spin-polarised): from 26 s (bands at 54 k-points) to 72 s (bands at 359 k-points) on 16 vCPUs (Intel Xeon), summing to 3.2 min.", "Together these used 3.9 vCPU-hours."]}}